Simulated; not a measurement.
{"material": "amorphous As₁₇Ge₁₅Sb₅Te₆₃", "nominal_atomic_percent": {"As": 17.0, "Ge": 15.0, "Sb": 5.0, "Te": 63.0}, "how_its_cells_were_made": "A learned potential (a NEP) cooled 6 melts of about 100 atoms (starting temperature 1200 K) at 0.7 K/ps, under 0.3 GPa, and another, PET-MAD, annealed them. VASP, in r²SCAN+rVV10 without spin, then relaxed each glass's atoms and volume at 0 K. The melts were cooled under a load, which was chosen to bring six trial glasses near their measured densities. So fast a quench leaves more disorder than a real glass has, and the composition may really crystallise or unmix.", "cells": 6, "density": {"method": "The volume that VASP's r²SCAN+rVV10 gave after the learned potential's quench.", "known_error": "It was about 4% under the measured density in 32 chalcogenide glasses and films.", "g_per_cm3": 5.42}, "thermal_conductivity": {"method": "Calculated by the harmonic theory of Allen and Feldman, in r²SCAN+rVV10 without spin, by our plane-wave PAW DFT code. That relaxed each cell's atoms again at its volume, to 0.003 eV/Å, and found its force constants by perturbation theory, at 300 eV and Γ. They were interpolated to 4×4×4 wavevectors, with the long-ranged forces of the Born charges. Those forces are left out in cells 1, 2, 5 and 6, where the filled and empty levels at that k-point, which may be a defect's, lie within 0.5 eV, and the levels there are smeared by 0.05 eV. A mode's diffusivity sums its couplings to the others by the heat flux, and we gave that sum's delta function a Gaussian's standard deviation of 0.29 meV, which is four spacings of the lower half of the modes. The modes have Bose–Einstein statistics, and the structure is frozen at every temperature. Anharmonicity, the long free paths of sound waves, any electrons' heat and a film's interfaces are left out.", "known_error": "It usually reads low, and it failed its check on changes. For about 35 chalcogenide glasses and films at room temperature, it gave a median of about 0.75 of the measured value, and 0.6 to 1.15 for eight in ten. Most bulk selenides read about 0.7, as did Ge₂Sb₂Te₅, the best-measured film, while one laboratory's films and two Te-rich glasses mostly read high. It followed the changes among bulk Ge–Ga–Se glasses, but among like tellurides it did worse than assuming none. Other temperatures are unchecked, and many such glasses soften or crystallise below 600 K.", "numerical_tests": "In tests on about ten chalcogenide cells, another k-point moved the value at 300 K by up to 4%, and the recommended 500 eV by about 1% at most. Leaving out the Born charges' forces lowered it by 2 to 6%. VASP's force constants, with our own sum, gave 7% more in one cell. Twice the atoms moved GeSe₂'s by −1 ± 3%.", "cautions": ["Some of these results are doubtful; see the notes after them."], "at_300_k_w_per_m_k": 0.129, "its_standard_error_over_the_cells": 0.001, "by_cell_at_300_k_w_per_m_k": {"1": 0.125, "2": 0.124, "3": 0.129, "4": 0.132, "5": 0.132, "6": 0.13}, "thermal_diffusivity_at_300_k_mm2_per_s": 0.108, "by_temperature_w_per_m_k": {"100 K": 0.122, "150 K": 0.126, "200 K": 0.128, "250 K": 0.128, "300 K": 0.129, "400 K": 0.129, "500 K": 0.129, "600 K": 0.13}, "notes_on_the_results": {"cautions": ["In cell 2, some interpolated modes away from Γ are imaginary, and are left out."]}}, "minimum_thermal_conductivity": {"method": "Cahill and Pohl's formula, for comparison, with the speeds of sound from Voigt's averages of VASP's r²SCAN+rVV10 elastic constants. For those a learned potential proposed how the ions follow a strain.", "known_error": "It reads high. For about 35 chalcogenides, the value at 300 K was a median 1.3 times the measured one, and 1.1 to 2.1 for eight in ten. Such cells' Young's moduli average about 14% under the measured ones, so the speeds are probably a little low.", "longitudinal_and_transverse_speeds_km_per_s": [2.27, 1.25], "at_300_k_w_per_m_k": 0.25, "at_high_temperature_w_per_m_k": 0.25}, "thermodynamics": {"method": "Our harmonic sums over the same r²SCAN+rVV10 modes of our DFT code, at constant volume.", "known_error": "They weren't checked against measurements. They leave out anharmonicity, expansion, the glass transition and the configurational entropy.", "heat_capacity_j_per_g_k": {"100 K": 0.179, "150 K": 0.202, "200 K": 0.212, "250 K": 0.217, "300 K": 0.22, "400 K": 0.223, "500 K": 0.224, "600 K": 0.225}, "vibrational_entropy_at_300_k_j_per_k_and_mole_of_atoms": 47.1, "zero_point_energy_mev_per_atom": 20.4}, "vibrations": {"method": "Our sums over the same harmonic r²SCAN+rVV10 modes and Allen–Feldman diffusivities of our DFT code, with the cells pooled. A participation ratio is 1 where all atoms share a mode's energy equally.", "known_error": "They weren't checked against measurements. In four cells of various glasses, VASP's wavenumbers agreed within about 5 cm⁻¹ (root mean square). So small a cell describes the lowest band poorly, and overstates a localised mode's participation ratio.", "columns": ["per cent of the modes", "their mean diffusivity in mm²/s", "per cent of the conductivity at 300 K", "their mean participation ratio at Γ", "per cent of the infrared intensity at Γ, by the Born charges of cells 3 and 4"], "by_wavenumber_per_cm": {"0 to 20": [3.3, 0.473, 14.7, 0.41, 1.2], "20 to 40": [11.6, 0.259, 28.5, 0.45, 5.0], "40 to 60": [15.3, 0.181, 26.4, 0.45, 8.6], "60 to 80": [15.4, 0.122, 17.7, 0.43, 9.8], "80 to 100": [10.1, 0.071, 6.7, 0.32, 9.1], "100 to 120": [5.0, 0.025, 1.2, 0.14, 9.9], "120 to 140": [5.2, 0.021, 1.0, 0.11, 12.4], "140 to 160": [6.3, 0.018, 1.1, 0.11, 14.2], "160 to 180": [5.8, 0.013, 0.7, 0.08, 8.6], "180 to 200": [7.2, 0.013, 0.8, 0.09, 7.2], "200 to 220": [7.0, 0.012, 0.8, 0.09, 6.8], "220 to 240": [5.4, 0.009, 0.4, 0.07, 5.8], "240 to 260": [2.2, 0.004, 0.1, 0.04, 1.5], "260 to 280": [0.2, 0.0, 0.0, 0.03, 0.0]}}, "run_times": ["r²SCAN+rVV10 relaxation, perturbation theory and Allen–Feldman sums in our DFT code, 4 runs (100 atoms): 2,778 to 4,004 s each on 16 vCPUs (AMD EPYC).", "r²SCAN+rVV10 relaxation, perturbation theory with a field and Allen–Feldman sums in our DFT code, 2 runs (100 atoms): 2,872 to 3,243 s each on 16 vCPUs (AMD EPYC)."]}